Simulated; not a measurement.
{"formula": "UPdSb", "space_group": "P6_3/mmc", "property": "Bader charges", "method": {"name": "r²SCAN, with Bader's analysis of the density", "program": "our DFT code", "known_error": "In our tests on over 100 crystals, our DFT code's and VASP's mean charges of an element differed by 0.01 e in the median, and by about 0.3 e at most, in perchlorates, where our DFT code's match a calculation with all the electrons."}, "notes": ["A Bader charge is not an oxidation state: in a salt it's usually smaller, and in an alloy it also counts how the atoms share the space.", "Our own script averages the atoms' charges, and gives any maximum of the density on a bond between two like atoms of a non-metal or metalloid to those atoms.", "Electrons between the atoms, as in an electride, count as an atom's unless the density has a maximum there.", "The values leave out spin–orbit coupling.", "The remaining notes are on the crystal's structure and ground state.", "A real form can lie above another if it is made at high pressure or temperature. DFT can also misrank two forms, as r²SCAN puts rutile above anatase, and hcp Co above bcc.", "A partly filled 5f shell has several states in r²SCAN, and a calculation can end in one that is up to 0.1 eV per atom above the lowest, with another gap and another ranking of the magnetic orders. In our tests, r²SCAN's volumes for metals with moments on uranium ran from 4% too small to 7% too large.", "DFT can miss strong correlation in the 5f bands of uranium, so the real states at the Fermi level may be quite different.", "r²SCAN can give a metal moments that are too large, or that the real one lacks, and can choose the wrong order."], "caution": "The crystal's structure or ground state is in some doubt; see the notes after the results.", "structure": {"cell": {"a": 4.618, "c": 7.711}, "sites": [["U", "2a", 0, 0, 0], ["Pd", "2c", "1/3", "2/3", 0.25], ["Sb", "2d", "1/3", "2/3", 0.75]], "relaxed_in": "r²SCAN", "starting_structure": "a calculated one from the Materials Project"}, "values": {"mean_charges_e": {"U": 1.54, "Pd": -0.82, "Sb": -0.72}, "mean_basin_volumes_Å3": {"U": 22.7, "Pd": 21.6, "Sb": 26.9}}, "ground_state": {"method": "r²SCAN", "program": "our DFT code", "energy_above_hull_meV_per_atom": 29, "magnetic_order": "ferromagnetic", "kind_of_order_is_decided_in_this_method": false}, "notes_on_the_results": {"notes": ["The remaining notes are on the crystal's structure and ground state.", "The crystal lies 29 meV per atom above another structure of this formula, one from our own calculations in space group P6_3mc.", "The ground state's moments on uranium are the spins alone, without the orbital moments that spin–orbit coupling brings. The real moments on uranium, and their order, may be quite different, and in many such metals they vanish.", "The magnetic order is undecided, since the states that were compared may fill their orbitals differently.", "A distortion to a lower symmetry strains the crystal by up to 0.8% and shifts atoms by up to 0.01 Å, which is averaged out in the structure that is given.", "Spin–orbit coupling takes the ground state's density of states at the Fermi level from 0.40 to 0.54 per eV per atom."]}, "run_times": {"this_property": ["Our DFT code, r²SCAN single point with Bader charges (12 atoms, 432 k-points, spin-polarised): 6.0 min on 32 vCPUs (AMD EPYC)."]}}